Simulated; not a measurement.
{"formula": "SrAl2Se4", "space_group": "Cccm", "property": "point defect", "of": {"defect": "F on Se's site", "site": ["Se", "8l", 0.2365, 0.9167, 0]}, "method": {"name": "r²SCAN+rVV10 supercell at one k-point, searched from several starting structures in PBEsol, corrected for its size, and set against HSE06's band edges", "program": "VASP 6.6.1, with our DFT code for the band edges and the permittivity, and pydefect 0.10.1 for the correction"}, "notes": ["Charges from +1 to −1 were calculated, in a supercell of 56 atoms whose images lie 12.4 Å apart. There, at one mean-value k-point, away from Γ, VASP relaxed twelve defect structures with PBEsol, and then, with r²SCAN+rVV10, the best at each charge that the defect held. A relaxation stops, often at its first step in the second functional, once it is predicted to gain under 4 meV more in the first or 8 meV in the second, and that gain is counted. One that runs out of steps may have up to 50 meV left. The size correction (after Kumagai and Oba) uses a static permittivity of 7.9 to 9.6 by axis. Of two sites it is on the one that is lowest at a charge of +1, by 0.01 eV in PBEsol. Its other charges were started only there, and on another site its levels may differ.", "The remaining notes are on the crystal's structure and ground state.", "The gap in r²SCAN+rVV10 is typically 20 to 30% too narrow, by our tests."], "caution": "Some of these results are doubtful; see the notes after them.", "structure": {"cell": {"a": 6.204, "b": 10.927, "c": 10.959}, "sites": [["Sr", "4a", 0, 0, 0.25], ["Al", "8l", 0.001, 0.2591, 0], ["Se", "8k", 0.25, 0.25, 0.1672], ["Se", "8l", 0.2365, 0.9167, 0]], "relaxed_in": "r²SCAN+rVV10", "starting_structure": "a calculated one from the Materials Project"}, "values": {"host_band_gap_eV": 4.1, "stable_charges": [1, 0, -1], "transition_levels": [{"charges": "+1/0", "above_valence_band_eV": 2.63, "below_conduction_band_eV": 1.46}, {"charges": "0/-1", "above_valence_band_eV": 2.7, "below_conduction_band_eV": 1.4}], "formation_energy_with_fermi_level_at_valence_band_top_eV": {"+1": -0.55, "0": 2.08, "-1": 4.79}, "formation_energy_with_fermi_level_in_mid_gap_eV": 1.5, "growth_for_these_energies": {"favours_the_defect": "most", "chemical_potentials_from_elements_at_0_K_eV": {"F": -5.21, "Se": -1.83}, "in_equilibrium_with": ["elemental Al", "solid SrSe from the Materials Project", "solid AlF₃ from the Materials Project"]}, "unpaired_electrons": {"+1": 0, "0": 1, "-1": 0}, "capture_of_a_carrier": {"charge_before": 0, "captures": "hole", "zero_phonon_line_eV": 2.64, "relaxation_energy_eV": 1.3, "mean_phonon_energy_meV": 22, "huang_rhys_factor": 58.6, "classical_barrier_to_nonradiative_capture_eV": 0.34, "emission_peak_if_radiative_eV": 1.34, "emission_width_at_300_K_eV": 0.63}}, "ground_state": {"method": "r²SCAN+rVV10", "program": "our DFT code", "energy_above_hull_meV_per_atom": 0, "magnetic_order": "none"}, "notes_on_the_results": {"notes": ["Aligned by the mean electrostatic potential, HSE06's valence-band top lies 0.32 eV below r²SCAN+rVV10's, and its conduction-band bottom 0.16 eV above r²SCAN+rVV10's, whose gap is 3.62 eV with the supercell's settings. Unless it is said below, a deep level stays put while those edges move, so its depth changes by that edge's shift.", "At a charge of +1, it has 2 Al at 1.86 to 1.92 Å, where Se had 2 Al at 2.38 to 2.42 Å and 2 Sr at 3.24 Å (of which 2 Sr are now 3.71 to 3.74 Å away), and lies 0.9 Å off the site. At a charge of 0, with one unpaired electron and 51% of the atoms' spin on one Al, it has 1 Al at 1.75 Å and 1 Sr at 2.56 Å, where Se had 2 Al at 2.38 to 2.42 Å and 2 Sr at 3.24 Å (of which 1 Sr is now 3.71 Å away and 1 Al is now 2.82 Å away), and lies 1.0 Å off the site. At a charge of −1, it has 1 Al at 1.77 Å and 1 Sr at 2.55 Å, where Se had 2 Al at 2.38 to 2.42 Å and 2 Sr at 3.24 Å (of which 1 Sr is now 4.52 Å away and 1 Al is now 3.47 Å away), and lies 1.4 Å off the site, and one Al atom has moved 0.8 Å towards the defect's site.", "At a charge of 0 the defect can capture a hole from the valence-band top, which frees 2.64 eV. The atoms then move, by 8.2 amu^½ Å in mass-weighted distance, and give 1.30 eV to phonons, so the emission peaks at 1.34 eV. Of that relaxation, 0.14 eV is the correction for the cell's size, mostly for the ions' polarisation beyond it. The motion and its forces are only those within the cell. By the forces that set off that motion, the phonons' mean energy is 22 meV, and so the Huang–Rhys factor is 59. That makes the band 0.40 eV wide at half its height in the cold, and 0.63 eV at 300 K. The two states' parabolas cross 0.34 eV up, which is the classical barrier to capture without light. Any error in HSE06's gap passes into these energies. Stiff modes rule the phonons' mean energy, so the Huang–Rhys factor is a lower bound. In our tests in GaN, this method's emission peaks were 0.15 to 0.9 eV too low.", "F₂ is taken as no richer than at 1000 K and 1 bar, and all else is at 0 K. With the Fermi level less than 0.55 eV above the valence-band top its energy is below zero, so it would form until it had pushed the Fermi level back.", "The charge 0 is stable by only 0.03 eV, which is within this method's error, so it may not be stable at all. Only the nearest neighbours are listed, so longer bonds may be left out. HSE06 often makes so wide a gap too narrow, by a few tenths of an eV or, in the widest, by over 2 eV, so levels may lie further from one edge or both than is given, and one just inside the true gap may be missed. The edges' error also passes into the formation energies of charged states, and of those with a shallow or localised carrier."], "on_the_method": {"known_error": "Twenty donors' levels were 0.15 eV from measured ones on average, but the seven deeper than 0.1 eV were 0.4 off and the worst 1.4; formation energies were 0.5 eV off for Schottky and Frenkel pairs, nearly all in halides, and a like calculation of neutral oxygen vacancies was 0.8 eV off."}}, "run_times": {"this_property": ["Our DFT code, r²SCAN single point, 2 runs (14 atoms): 10 s (32 k-points) and 17 s (108 k-points) on 4 vCPUs (AMD EPYC).", "Our DFT code, r²SCAN single point with band energies (14 atoms, 32 k-points, bands at 57 k-points): 11 s on 16 vCPUs (AMD EPYC).", "Our DFT code, r²SCAN single point with band energies (14 atoms, 32 k-points, bands at 26 k-points): 15 s on 4 vCPUs (AMD EPYC).", "Our DFT code, HSE06 single point with band energies (14 atoms, 18 k-points, bands at 5 k-points): 47 s on 16 vCPUs (AMD EPYC).", "Our DFT code, r²SCAN single point with band energies (14 atoms, 75 k-points, bands at 4 k-points): 9 s on 4 vCPUs (AMD EPYC).", "Our DFT code, r²SCAN DFPT Γ-point phonons, permittivity and Born charges with their ground state (14 atoms, 32 k-points, further k-points of its own for the field's response): 22 s on 16 vCPUs (AMD EPYC).", "pydefect, finite-size charge corrections, 13 runs: 2 to 3 s each on 4 vCPUs (AMD EPYC), summing to 28 s.", "Its runs, timed or not, include those on the perfect crystal, and any on an element, but not those behind its hull of competing phases."]}}